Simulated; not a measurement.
{"material": "KNbO₃/SrSnO₃ on KTaO₃(001)", "family": "junctions of perovskite oxides", "design": {"substrate": "KTaO3", "face": "001", "first": "KNbO3", "second": "SrSnO3"}, "junction": "KNbO₃/SrSnO₃ on KTaO₃(001)", "structure": "perovskite", "substrate": "KTaO₃", "face": "(001)", "method": {"program": "dft", "version": "0.2.0 for most permittivities and relaxations of superlattices", "settings": "PAW at 520 eV. Each layer is relaxed in r²SCAN as a strained bulk crystal. Its band edges are those of a dielectric-dependent hybrid, which is PBE0 with its share of exact exchange set once to the inverse of the layer's electronic permittivity in r²SCAN. r²SCAN adds the shifts from a finer k-mesh and from spin–orbit coupling. The potentials at the atoms of an r²SCAN superlattice line up the two layers, whose middles are held while the interfaces relax, and the barriers are the mean of its two interfaces'."}, "check_against_measurements": {"summary": "The barrier for holes was compared with five measured junctions (Schafranek et al., 2011; Treske et al., 2015; Baniecki et al., 2017; Kim et al., 2019; Hoffmann et al., 2026), which are too few for a verdict. Two of the five are photoemission values that their authors think 0.3 and 0.4 eV too small, and two more junctions were left out since laboratories disagree. Its mean error was 0.58 eV in a value, more than the measured values' mean size of 0.34 eV, and 0.43 eV in a change between two junctions, which beats predicting no change (0.73 eV) only through one of the five. Two barriers calculated as 1.1 eV were measured as 0.16 and 0.30 eV, and one calculated as −0.54 eV as 0.15 eV. HSE06, which hadn't been chosen beforehand, did better on the same five, with 0.37 eV in a value and 0.16 eV in a change. The barrier for electrons did worse than predicting no change, with a mean error of 1.2 eV on six junctions, whose values were derived from valence offsets and gaps, or from tunnelling fits that their authors call underestimates (Kim et al., 2017 and 2019; Cho et al., 2021). Alloys and the gaps are unchecked.", "properties": {"barrier for holes": {"bar": "missed, with too few cases, an error in a change of 0.43 eV, against a bar of 0.35 and 0.73 for predicting no change, and an error in a value of 0.58 eV, against a bar of 0.17", "least_change_taken_as_resolved": "0.75 eV"}}, "failed": {"barrier for electrons": "an error in a change of 0.83 eV, against a bar of 0.13 and 0.27 for predicting no change"}}, "warnings": "An alloy is one small ordered cell, the interfaces are undoped, and the atoms don't vibrate. Whether a layer could be grown, or would relax its strain, separate or take another structure, is untested. Each bulk layer keeps a centre of inversion, so a ferroelectric is calculated unpolarised. The superlattice's free planes can polarise. In five junctions with a titanate, barring their moves in the plane changed the r²SCAN line-up by up to 0.05 eV. Relaxed in the DFT code's r²SCAN, eleven alloys' lattice constants lay from 0.1% below to 0.8% above the interpolated ones, so an alloy's strains can be out by that much. Two B cations in equal amounts are in rock-salt order, whose gap may be far from a random alloy's. The layers share an AO plane at one interface and a BO₂ plane at the other, and the barriers are the mean of the two. Those planes leave no charge even where the cations' valences differ, so any electron gas is left out.", "definitions": "The barrier for electrons is the second layer's conduction edge less the first's, and that for holes is the first's valence edge less the second's. Of the four methods, the last is the result, and the only one that the check against measurements speaks of. The substrate only sets the lattice in the plane. Strain is positive under tension, against a lattice that in an alloy is interpolated linearly between calculated ones.", "barriers_from_the_first_layer_into_the_second_eV": {"r²SCAN": {"electrons": 0.825, "holes": 0.053}, "HSE06": {"electrons": 0.755, "holes": 0.169}, "dielectric-dependent hybrid": {"electrons": 0.933, "holes": 0.645}, "that hybrid with spin–orbit coupling": {"electrons": 0.975, "holes": 0.652}}, "calculated_alignment": "straddling (type I)", "layers": [{"material": "KNbO₃", "is_an_ordered_model_of_an_alloy": false, "strains_along_the_cell_vectors_in_the_plane_percent": [-0.16, -0.16], "principal_strains_in_the_plane_percent": [-0.16, -0.16], "strain_along_the_growth_percent": 0.06, "mean_bonds_A": {"Nb–O": 1.996}, "mean_B_O_B_angles_degrees": {"in the plane": 180.0, "across the plane": 180.0}, "electronic_permittivity_r2scan": 5.73, "share_of_exact_exchange": 0.175, "orbitals_of_the_edges_r2scan": {"valence": {"O 2p": 1.0}, "conduction": {"Nb 4d": 1.0}}, "gap_eV": {"r²SCAN": 1.952, "HSE06": 2.834, "dielectric-dependent hybrid": 2.947, "that hybrid with spin–orbit coupling": 2.902}, "structure_before_relaxing_A": {"symbols": ["O", "O", "O", "O", "O", "O", "O", "O", "O", "O", "O", "O", "Nb", "Nb", "Nb", "Nb", "K", "K", "K", "K"], "cell": [[5.643, 0.0, 0.0], [0.0, 5.643, 0.0], [0.0, 0.0, 7.999645]], "positions": [[1.269675, 1.551825, -0.20002], [4.091175, 1.269675, 0.20002], [1.551825, 4.373325, -0.20002], [4.373325, 4.091175, 0.20002], [0.28211, 0.0, 1.999911], [2.53939, 2.8215, 1.999911], [1.269675, 1.551825, 4.199842], [4.091175, 1.269675, 3.799803], [1.551825, 4.373325, 4.199842], [4.373325, 4.091175, 3.799803], [-0.28211, 0.0, 5.999734], [3.10361, 2.8215, 5.999734], [0.0, 0.0, 0.0], [2.8215, 2.8215, 0.0], [0.0, 0.0, 3.999823], [2.8215, 2.8215, 3.999823], [2.8215, 0.0, 1.999911], [0.0, 2.8215, 1.999911], [2.8215, 0.0, 5.999734], [0.0, 2.8215, 5.999734]]}, "structure_after_relaxing_A": {"symbols": ["O", "O", "O", "O", "O", "O", "O", "O", "O", "O", "O", "O", "Nb", "Nb", "Nb", "Nb", "K", "K", "K", "K"], "cell": [[5.643, 0.0, 0.0], [0.0, 5.643, 0.0], [0.0, 0.0, 7.997081]], "positions": [[1.410723, 1.410778, 7.997016], [4.232223, 1.410722, 6.5e-05], [1.410777, 4.232278, 7.997016], [4.232277, 4.232222, 6.5e-05], [0.000109, 3e-06, 1.99927], [2.821391, 2.821503, 1.99927], [1.410723, 1.410778, 3.998606], [4.232223, 1.410722, 3.998476], [1.410777, 4.232278, 3.998606], [4.232277, 4.232222, 3.998476], [5.642891, -3e-06, 5.997811], [2.821609, 2.821497, 5.997811], [0.0, 0.0, 0.0], [2.8215, 2.8215, 0.0], [0.0, 0.0, 3.998541], [2.8215, 2.8215, 3.998541], [2.821574, 6e-06, 1.99927], [-7.4e-05, 2.821506, 1.99927], [2.821426, -6e-06, 5.997811], [7.4e-05, 2.821494, 5.997811]]}}, {"material": "SrSnO₃", "is_an_ordered_model_of_an_alloy": false, "strains_along_the_cell_vectors_in_the_plane_percent": [-1.4, -1.4], "principal_strains_in_the_plane_percent": [-1.4, -1.4], "strain_along_the_growth_percent": 1.14, "mean_bonds_A": {"Sn–O": 2.05}, "mean_B_O_B_angles_degrees": {"in the plane": 156.6, "across the plane": 160.6}, "electronic_permittivity_r2scan": 3.94, "share_of_exact_exchange": 0.254, "orbitals_of_the_edges_r2scan": {"valence": {"O 2p": 0.992, "Sr 4p": 0.005}, "conduction": {"O 2s": 0.244, "O 2p": 0.196, "Sn 5s": 0.459, "Sr 4s": 0.008, "Sr 5s": 0.093}}, "gap_eV": {"r²SCAN": 2.829, "HSE06": 3.758, "dielectric-dependent hybrid": 4.525, "that hybrid with spin–orbit coupling": 4.53}, "structure_before_relaxing_A": {"symbols": ["O", "O", "O", "O", "O", "O", "O", "O", "O", "O", "O", "O", "Sn", "Sn", "Sn", "Sn", "Sr", "Sr", "Sr", "Sr"], "cell": [[5.643, 0.0, 0.0], [0.0, 5.643, 0.0], [0.0, 0.0, 8.162655]], "positions": [[1.269675, 1.551825, -0.204055], [4.091175, 1.269675, 0.204055], [1.551825, 4.373325, -0.204055], [4.373325, 4.091175, 0.204055], [0.282166, 0.0, 2.040664], [2.539334, 2.8215, 2.040664], [1.269675, 1.551825, 4.285382], [4.091175, 1.269675, 3.877272], [1.551825, 4.373325, 4.285382], [4.373325, 4.091175, 3.877272], [-0.282166, 0.0, 6.121991], [3.103666, 2.8215, 6.121991], [0.0, 0.0, 0.0], [2.8215, 2.8215, 0.0], [0.0, 0.0, 4.081327], [2.8215, 2.8215, 4.081327], [2.8215, 0.0, 2.040664], [0.0, 2.8215, 2.040664], [2.8215, 0.0, 6.121991], [0.0, 2.8215, 6.121991]]}, "structure_after_relaxing_A": {"symbols": ["O", "O", "O", "O", "O", "O", "O", "O", "O", "O", "O", "O", "Sn", "Sn", "Sn", "Sn", "Sr", "Sr", "Sr", "Sr"], "cell": [[5.643, 0.0, 0.0], [0.0, 5.643, 0.0], [0.0, 0.0, 8.186192]], "positions": [[1.186741, 1.63343, 7.92044], [4.008241, 1.18807, 0.265752], [1.634759, 4.45493, 7.92044], [4.456259, 4.00957, 0.265752], [0.343443, 0.062796, 2.046548], [2.478057, 2.884296, 2.046548], [1.186741, 1.63343, 4.358848], [4.008241, 1.18807, 3.827344], [1.634759, 4.45493, 4.358848], [4.456259, 4.00957, 3.827344], [5.299557, -0.062796, 6.139644], [3.164943, 2.758704, 6.139644], [0.0, -0.0, 0.0], [2.8215, 2.8215, 0.0], [0.0, 0.0, 4.093096], [2.8215, 2.8215, 4.093096], [2.849988, -0.152127, 2.046548], [-0.028488, 2.669373, 2.046548], [2.793012, 0.152127, 6.139644], [0.028488, 2.973627, 6.139644]]}}], "superlattice": {"thicknesses_A": {"KNbO₃": 22.0, "SrSnO₃": 26.6}, "atoms_held": [1, 3, 6, 8, 11, 14, 17, 20, 23, 26, 29, 31, 34, 36, 39, 42, 45, 48, 51, 53, 56, 59, 63, 66, 70, 73, 76, 79, 82, 85, 89, 92, 95, 98, 102, 105, 108, 111, 115, 118], "structure_before_relaxing_A": {"symbols": ["O", "O", "O", "O", "O", "O", "O", "O", "O", "O", "O", "O", "O", "O", "O", "O", "O", "O", "O", "O", "O", "O", "O", "O", "O", "O", "O", "O", "O", "O", "O", "O", "O", "Nb", "Nb", "Nb", "Nb", "Nb", "Nb", "Nb", "Nb", "Nb", "Nb", "Nb", "K", "K", "K", "K", "K", "K", "K", "K", "K", "K", "K", "O", "O", "O", "O", "O", "O", "O", "O", "O", "O", "O", "O", "O", "O", "O", "O", "O", "O", "O", "O", "O", "O", "O", "O", "O", "O", "O", "O", "O", "O", "O", "O", "O", "O", "O", "O", "O", "O", "O", "Sn", "Sn", "Sn", "Sn", "Sn", "Sn", "Sn", "Sn", "Sn", "Sn", "Sn", "Sn", "Sn", "Sr", "Sr", "Sr", "Sr", "Sr", "Sr", "Sr", "Sr", "Sr", "Sr", "Sr", "Sr", "Sr"], "cell": [[5.643, 0.0, 0.0], [0.0, 5.643, 0.0], [0.0, 0.0, 48.597097]], "positions": [[1.410723, 1.410778, 48.597032], [1.410723, 1.410778, 7.997016], [1.410723, 1.410778, 15.994097], [4.232223, 1.410722, 7.997146], [4.232223, 1.410722, 15.994227], [1.410777, 4.232278, 48.597032], [1.410777, 4.232278, 7.997016], [1.410777, 4.232278, 15.994097], [4.232277, 4.232222, 7.997146], [4.232277, 4.232222, 15.994227], [0.000109, 3e-06, 1.99927], [0.000109, 3e-06, 9.996351], [0.000109, 3e-06, 17.993432], [2.821391, 2.821503, 1.99927], [2.821391, 2.821503, 9.996351], [2.821391, 2.821503, 17.993432], [1.410723, 1.410778, 3.998606], [1.410723, 1.410778, 11.995687], [1.410723, 1.410778, 19.992768], [4.232223, 1.410722, 3.998476], [4.232223, 1.410722, 11.995557], [4.232223, 1.410722, 19.992638], [1.410777, 4.232278, 3.998606], [1.410777, 4.232278, 11.995687], [1.410777, 4.232278, 19.992768], [4.232277, 4.232222, 3.998476], [4.232277, 4.232222, 11.995557], [4.232277, 4.232222, 19.992638], [5.642891, 5.642997, 5.997811], [5.642891, 5.642997, 13.994892], [2.821609, 2.821497, 5.997811], [2.821609, 2.821497, 13.994892], [2.821609, 2.821497, 21.991973], [-0.0, -0.0, -0.0], [-0.0, -0.0, 7.997081], [-0.0, -0.0, 15.994162], [2.8215, 2.8215, 7.997081], [2.8215, 2.8215, 15.994162], [-0.0, -0.0, 3.998541], [-0.0, -0.0, 11.995622], [-0.0, -0.0, 19.992703], [2.8215, 2.8215, 3.998541], [2.8215, 2.8215, 11.995622], [2.8215, 2.8215, 19.992703], [2.821574, 6e-06, 1.99927], [2.821574, 6e-06, 9.996351], [2.821574, 6e-06, 17.993432], [5.642926, 2.821506, 1.99927], [5.642926, 2.821506, 9.996351], [5.642926, 2.821506, 17.993432], [2.821426, 5.642994, 5.997811], [2.821426, 5.642994, 13.994892], [7.4e-05, 2.821494, 5.997811], [7.4e-05, 2.821494, 13.994892], [7.4e-05, 2.821494, 21.991973], [1.186741, 1.63343, 23.772769], [1.186741, 1.63343, 31.958961], [1.186741, 1.63343, 40.145153], [4.008241, 1.18807, 24.304273], [4.008241, 1.18807, 32.490465], [4.008241, 1.18807, 40.676657], [4.008241, 1.18807, 0.265752], [1.634759, 4.45493, 23.772769], [1.634759, 4.45493, 31.958961], [1.634759, 4.45493, 40.145153], [4.456259, 4.00957, 24.304273], [4.456259, 4.00957, 32.490465], [4.456259, 4.00957, 40.676657], [4.456259, 4.00957, 0.265752], [0.343443, 0.062796, 26.085069], [0.343443, 0.062796, 34.271261], [0.343443, 0.062796, 42.457453], [2.478057, 2.884296, 26.085069], [2.478057, 2.884296, 34.271261], [2.478057, 2.884296, 42.457453], [1.186741, 1.63343, 28.397369], [1.186741, 1.63343, 36.583561], [1.186741, 1.63343, 44.769753], [4.008241, 1.18807, 27.865865], [4.008241, 1.18807, 36.052057], [4.008241, 1.18807, 44.238249], [1.634759, 4.45493, 28.397369], [1.634759, 4.45493, 36.583561], [1.634759, 4.45493, 44.769753], [4.456259, 4.00957, 27.865865], [4.456259, 4.00957, 36.052057], [4.456259, 4.00957, 44.238249], [5.299557, 5.580204, 21.991973], [5.299557, 5.580204, 30.178165], [5.299557, 5.580204, 38.364357], [5.299557, 5.580204, 46.550549], [3.164943, 2.758704, 30.178165], [3.164943, 2.758704, 38.364357], [3.164943, 2.758704, 46.550549], [-0.0, -0.0, 24.038521], [-0.0, -0.0, 32.224713], [-0.0, -0.0, 40.410905], [2.8215, 2.8215, 24.038521], [2.8215, 2.8215, 32.224713], [2.8215, 2.8215, 40.410905], [2.8215, 2.8215, 0.0], [-0.0, -0.0, 28.131617], [-0.0, -0.0, 36.317809], [-0.0, -0.0, 44.504001], [2.8215, 2.8215, 28.131617], [2.8215, 2.8215, 36.317809], [2.8215, 2.8215, 44.504001], [2.849988, 5.490873, 26.085069], [2.849988, 5.490873, 34.271261], [2.849988, 5.490873, 42.457453], [5.614512, 2.669373, 26.085069], [5.614512, 2.669373, 34.271261], [5.614512, 2.669373, 42.457453], [2.793012, 0.152127, 21.991973], [2.793012, 0.152127, 30.178165], [2.793012, 0.152127, 38.364357], [2.793012, 0.152127, 46.550549], [0.028488, 2.973627, 30.178165], [0.028488, 2.973627, 38.364357], [0.028488, 2.973627, 46.550549]]}, "structure_after_relaxing_A": {"symbols": ["O", "O", "O", "O", "O", "O", "O", "O", "O", "O", "O", "O", "O", "O", "O", "O", "O", "O", "O", "O", "O", "O", "O", "O", "O", "O", "O", "O", "O", "O", "O", "O", "O", "Nb", "Nb", "Nb", "Nb", "Nb", "Nb", "Nb", "Nb", "Nb", "Nb", "Nb", "K", "K", "K", "K", "K", "K", "K", "K", "K", "K", "K", "O", "O", "O", "O", "O", "O", "O", "O", "O", "O", "O", "O", "O", "O", "O", "O", "O", "O", "O", "O", "O", "O", "O", "O", "O", "O", "O", "O", "O", "O", "O", "O", "O", "O", "O", "O", "O", "O", "O", "Sn", "Sn", "Sn", "Sn", "Sn", "Sn", "Sn", "Sn", "Sn", "Sn", "Sn", "Sn", "Sn", "Sr", "Sr", "Sr", "Sr", "Sr", "Sr", "Sr", "Sr", "Sr", "Sr", "Sr", "Sr", "Sr"], "cell": [[5.643, 0.0, 0.0], [0.0, 5.643, 0.0], [0.0, 0.0, 48.597097]], "positions": [[1.410233, 1.374006, 48.386606], [1.410723, 1.410778, 7.997016], [1.369452, 1.41629, 15.983926], [4.232223, 1.410722, 7.997146], [4.194506, 1.413468, 16.002822], [1.370288, 4.251421, 48.38324], [1.410777, 4.232278, 7.997016], [1.371735, 4.233514, 15.984758], [4.232277, 4.232222, 7.997146], [4.1913, 4.236885, 16.005834], [0.078641, 0.004662, 1.978323], [0.000109, 3e-06, 9.996351], [0.014765, -0.003141, 17.992786], [2.777277, 2.827237, 2.042923], [2.821391, 2.821503, 9.996351], [2.768217, 2.812228, 17.989048], [1.442178, 1.409525, 4.028506], [1.410723, 1.410778, 11.995687], [1.434252, 1.357524, 20.068218], [4.274812, 1.411023, 3.982744], [4.232223, 1.410722, 11.995557], [4.210599, 1.378183, 19.943088], [1.443146, 4.243917, 4.029094], [1.410777, 4.232278, 11.995687], [1.425804, 4.233132, 20.058196], [4.275268, 4.241473, 3.983214], [4.232277, 4.232222, 11.995557], [4.215797, 4.227357, 19.941934], [5.64365, 5.645629, 5.999607], [5.642891, 5.642997, 13.994892], [2.844006, 2.823724, 6.007137], [2.821609, 2.821497, 13.994892], [2.939282, 2.784277, 21.933069], [-0.021932, 0.016506, 0.014672], [0.0, 0.0, 7.997081], [0.111028, 0.007412, 15.990779], [2.8215, 2.8215, 7.997081], [2.927985, 2.828388, 15.99331], [-0.10359, 0.005965, 4.017434], [0.0, 0.0, 11.995622], [-0.011991, 0.107716, 19.995376], [2.702709, 2.82749, 3.985039], [2.8215, 2.8215, 11.995622], [2.830851, 2.93437, 19.994603], [2.800084, 0.010502, 1.997985], [2.821574, 6e-06, 9.996351], [2.840588, 0.029149, 17.972543], [5.61021, 2.834095, 1.998487], [5.642926, 2.821506, 9.996351], [5.666836, 2.851772, 17.987689], [2.799344, 5.645649, 6.010265], [2.821426, 5.642994, 13.994892], [-0.02535, 2.824198, 6.008624], [7.4e-05, 2.821494, 13.994892], [0.006793, 2.878368, 22.0248], [1.247048, 1.567206, 23.887087], [1.186741, 1.63343, 31.958961], [1.182759, 1.636337, 40.15697], [4.022643, 1.176394, 24.178325], [4.008241, 1.18807, 32.490465], [4.002762, 1.180722, 40.670907], [4.294422, 1.427456, -0.004147], [1.678614, 4.472018, 23.84881], [1.634759, 4.45493, 31.958961], [1.639042, 4.4575, 40.156409], [4.426617, 4.031635, 24.27575], [4.456259, 4.00957, 32.490465], [4.46194, 4.002172, 40.670533], [4.233607, 4.297571, -0.006252], [0.29608, 0.043559, 26.093702], [0.343443, 0.062796, 34.271261], [0.314728, 0.051191, 42.45477], [2.523476, 2.866145, 26.093017], [2.478057, 2.884296, 34.271261], [2.508502, 2.874314, 42.456231], [1.181153, 1.639102, 28.381025], [1.186741, 1.63343, 36.583561], [1.142851, 1.664414, 44.715349], [3.997853, 1.172552, 27.882701], [4.008241, 1.18807, 36.052057], [3.977454, 1.142223, 44.310072], [1.646795, 4.462035, 28.381721], [1.634759, 4.45493, 36.583561], [1.675686, 4.485662, 44.719716], [4.477281, 3.987747, 27.889936], [4.456259, 4.00957, 36.052057], [4.487778, 3.967396, 44.312544], [5.477619, 5.618936, 21.937247], [5.305845, 5.58048, 30.182153], [5.299557, 5.580204, 38.364357], [5.438583, 5.623138, 46.562686], [3.160171, 2.757173, 30.182645], [3.164943, 2.758704, 38.364357], [3.061062, 2.787886, 46.542537], [0.02318, -0.025782, 24.045409], [0.0, 0.0, 32.224713], [-0.003506, -0.00167, 40.406815], [2.815102, 2.813079, 24.047619], [2.8215, 2.8215, 32.224713], [2.825398, 2.819842, 40.40694], [2.819013, 2.836644, -0.002504], [-0.00294, -0.003269, 28.136564], [0.0, 0.0, 36.317809], [0.012054, -0.014532, 44.500461], [2.829213, 2.821326, 28.136497], [2.8215, 2.8215, 36.317809], [2.809907, 2.806144, 44.501843], [2.842287, 5.516229, 26.061143], [2.849988, 5.490873, 34.271261], [2.843709, 5.49196, 42.461583], [5.630647, 2.678239, 26.073003], [5.614512, 2.669373, 34.271261], [5.621215, 2.671124, 42.462331], [2.816702, 0.111795, 22.047803], [2.794265, 0.150618, 30.173822], [2.793012, 0.152127, 38.364357], [2.832021, 0.056267, 46.579321], [0.02892, 2.970794, 30.173089], [0.028488, 2.973627, 38.364357], [-0.009945, 2.877792, 46.58036]]}}, "run_times": ["r²SCAN relaxation of a strained layer in the DFT code, 4 runs (20 atoms): 28 to 34 s each on 16 vCPUs (AMD EPYC, Intel Xeon).", "r²SCAN bands and permittivity of a strained layer in the DFT code, 2 runs (20 atoms): 53 to 100 s each on 16 vCPUs (Intel Xeon).", "r²SCAN, HSE06, dielectric-dependent hybrid and spin–orbit levels of a strained layer in the DFT code, 2 runs (20 atoms): 91 to 128 s each on 16 vCPUs (AMD EPYC, Intel Xeon).", "r²SCAN relaxation of the superlattice (120 atoms): 512 s on 16 vCPUs (Intel Xeon)."]}